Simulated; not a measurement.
{"formula": "CeHf3O8", "space_group": "P-1", "property": "point defect", "of": {"defect": "O vacancy", "site": ["O", "2i", 0.065, 0.9808, 0.6203]}, "method": {"name": "r²SCAN supercell at one k-point, searched from several starting structures in PBEsol, relaxed in VASP, given its energies by single points in our DFT code, corrected for its size, and set against HSE06's band edges", "program": "VASP 6.6.1 for the supercells' structures, with our DFT code for their energies, our DFT code for the band edges and the permittivity, and pydefect 0.10.1 for the correction", "known_error": "Seven anion vacancies' levels were 0.6 eV from measured ones on average; formation energies were 0.5 eV off for Schottky and Frenkel pairs, nearly all in halides, and a like calculation of neutral oxygen vacancies was 0.8 eV off. All those tests but the oxygen vacancies' had VASP's energies for the supercells, and not our DFT code's. The cells weren't relaxed again in our DFT code, which would usually change the energies only slightly. A capture's relaxation and emission peak are more sensitive to that."}, "notes": ["Charges from +2 to 0 were calculated, in a supercell of 96 atoms whose images lie 10.9 Å apart. There, at one mean-value k-point, away from Γ, VASP relaxed seven defect structures with PBEsol, and then, with r²SCAN, the best at each charge that the defect held. A relaxation stops, often at its first step in the second functional, once it is predicted to gain under 4 meV more in the first or 8 meV in the second, and that gain is counted. One that runs out of steps may have up to 50 meV left. The size correction (after Kumagai and Oba) uses a static permittivity of 20 to 31 by axis. Of three sites it is on the one that is lowest at a charge of +2, by 0.02 and 0.35 eV in PBEsol. Its other charges were started only there, and on another site its levels may differ. Of the eight sites that O has, only three were calculated.", "The remaining notes are on the crystal's structure and ground state.", "The gap in r²SCAN is typically 20 to 30% too narrow, by our tests."], "caution": "Some of these results are doubtful; see the notes after them.", "values": {"host_band_gap_eV": 3.92, "stable_charges": [2, 1, 0], "further_charges_may_be_stable": true, "transition_levels": [{"charges": "+2/+1", "above_valence_band_eV": 2.83, "below_conduction_band_eV": 1.09}, {"charges": "+1/0", "above_valence_band_eV": null, "below_conduction_band_eV": null}], "formation_energy_with_fermi_level_at_valence_band_top_eV": {"+2": -4.79, "+1": -1.97, "0": null}, "formation_energy_with_fermi_level_in_mid_gap_eV": -0.87, "growth_for_these_energies": {"favours_the_defect": "most", "chemical_potentials_from_elements_at_0_K_eV": {"O": -3.13}, "in_equilibrium_with": ["the phases into which the crystal would decompose, in its place", "solid CeO₂ from the Materials Project", "solid HfO₂ from the Materials Project", "solid Ce₂Hf₂O₇ (structure by analogy)"]}, "opposite_growth": {"chemical_potentials_from_elements_at_0_K_eV": {"O": -1.1}, "in_equilibrium_with": ["the phases into which the crystal would decompose, in its place", "O₂ gas at 1000 K and 1 bar"], "adds_to_formation_energy_eV": 2.03}, "unpaired_electrons": {"+2": 0, "+1": 1}, "capture_of_a_carrier": {"charge_before": 1, "captures": "hole", "zero_phonon_line_eV": 2.83, "relaxation_energy_eV": 0.33, "mean_phonon_energy_meV": 72, "huang_rhys_factor": null, "classical_barrier_to_nonradiative_capture_eV": null, "emission_peak_if_radiative_eV": 2.49, "emission_width_at_300_K_eV": 0.39}}, "structure": {"cell": {"a": 5.239, "b": 5.429, "c": 10.404, "alpha": 89.47, "beta": 88.98, "gamma": 82.34}, "sites": [["Ce", "2i", 0.2369, 0.2131, 0.2633], ["Hf", "2i", 0.2225, 0.7101, 0.4822], ["Hf", "2i", 0.2289, 0.2222, 0.7698], ["Hf", "2i", 0.2333, 0.7095, 0.9865], ["O", "2i", 0.0119, 0.4838, 0.1216], ["O", "2i", 0.0455, 0.9601, 0.1212], ["O", "2i", 0.0505, 0.465, 0.6238], ["O", "2i", 0.065, 0.9808, 0.6203], ["O", "2i", 0.4281, 0.9067, 0.8629], ["O", "2i", 0.4434, 0.8539, 0.3464], ["O", "2i", 0.4483, 0.3687, 0.4094], ["O", "2i", 0.4683, 0.3985, 0.8906]], "relaxed_in": "r²SCAN", "starting_structure": "an ordered model of a disordered alloy, made by putting other elements into a structure from the Materials Project or the Crystallography Open Database and relaxing it with the learned potential PET-OMat"}, "ground_state": {"method": "r²SCAN", "program": "our DFT code", "energy_above_hull_meV_per_atom": 62, "magnetic_order": "none"}, "notes_on_the_results": {"notes": ["Aligned by the mean electrostatic potential, HSE06's valence-band top lies 0.66 eV below r²SCAN's, and its conduction-band bottom 0.93 eV above r²SCAN's, whose gap is 2.34 eV with the supercell's settings. These values leave out spin–orbit coupling, which narrows the ground state's gap by 0.09 eV. Unless it is said below, a deep level stays put while those edges move, so its depth changes by that edge's shift.", "The formation energies and levels are from single points in our DFT code with r²SCAN, at the same k-point, on the structures that VASP relaxed: the perfect cell's and the defect's at charges of +2 and +1. The elements' energies are our DFT code's too, as the chemical potentials are. The structures, the spins, the orbitals that decide which states count, the band masses and the relaxation that follows a capture are VASP's. So are r²SCAN's own gap and band edges above, and the energy by which the perfect crystal traps a carrier, which therefore compares only roughly with the energies here.", "The level (+1/0) isn't given: a further electron may well be held like the one before it, but this method can't show how deeply. It isn't known whether the defect can turn negative.", "At a charge of +2, one O atom nearby moves 1.0 Å, to lie between two empty sites, and then has 2 Hf at 2.07 Å and 1 Ce at 2.62 Å. At a charge of +1, with one unpaired electron and 86% of the atoms' spin on five Ce, one O atom nearby moves 1.0 Å, to lie between two empty sites, and then has 2 Hf at 2.07 Å and 1 Ce at 2.64 Å.", "These energies put the crystal 62 meV per atom above its competing phases of other formulas, so it is taken as level with them, which narrows the chemical potentials' range or fixes them.", "At a charge of +1 the defect can capture a hole from the valence-band top, which frees 2.83 eV. The atoms then move, by 0.9 amu^½ Å in mass-weighted distance, and give 0.33 eV to phonons, so the emission peaks at 2.49 eV. Of that relaxation, 0.25 eV is the correction for the cell's size, mostly for the ions' polarisation beyond it. The motion and its forces are only those within the cell. By the forces that set off that motion, the phonons' mean energy is 72 meV. That makes the band 0.37 eV wide at half its height in the cold, and 0.39 eV at 300 K. The classical barrier to capture and the Huang–Rhys factor are too sensitive to the small forces that were left on the initial structure to be given. Any error in HSE06's gap passes into these energies. Stiff modes rule the phonons' mean energy, so a Huang–Rhys factor made from it would be a lower bound. The hole is taken from its band's edge, though by this method it first traps itself in this crystal, by 0.51 eV, which would lower the zero-phonon line by as much. In our tests in GaN, this method's emission peaks were 0.15 to 0.9 eV too low.", "Much of the conduction-band bottom lies on Ce, whose 4f levels r²SCAN misplaces, so the defect's levels are less sure than usual.", "These numbers aren't settled, and are only for information. With the Fermi level at the valence-band top, the formation energy came out at 1.85 eV or less at a charge of 0. A bound isn't a run's energy, but that of the next charge with a weakly bound carrier added.", "O₂ is taken as no richer than at 1000 K and 1 bar, and all else is at 0 K. With the Fermi level less than 2.40 eV above the valence-band top its energy is below zero, so it would form until it had pushed the Fermi level back. No growth is in equilibrium with so unstable a crystal. Its own atoms' chemical potentials are on average 0.06 eV higher than those that are used, and one element's may be many times that, which would shift the formation energies, but not the levels.", "Only the nearest neighbours are listed, so longer bonds may be left out. HSE06 often makes so wide a gap too narrow, by a few tenths of an eV or, in the widest, by over 2 eV, so levels may lie further from one edge or both than is given, and one just inside the true gap may be missed. The edges' error also passes into the formation energies of charged states, and of those with a shallow or localised carrier."]}, "run_times": {"this_property": ["Our DFT code, r²SCAN single point, 4 runs: from 22 s (24 atoms, 40 k-points) to 21 min (95 atoms, 1 k-point, spin-polarised, charged cell) on 4 vCPUs, summing to 42 min.", "Our DFT code, HSE06 single point with band energies (24 atoms, 50 k-points, bands at 3 k-points): 9.1 min on 16 vCPUs (AMD EPYC).", "Our DFT code, r²SCAN single point with band energies (24 atoms, 64 k-points, bands at 4 k-points): 18 s on 16 vCPUs (AMD EPYC).", "Our DFT code, r²SCAN DFPT Γ-point phonons, permittivity and Born charges with their ground state (24 atoms, 50 k-points, 72-point k-mesh for the field's response in a reduced basis): 28 min on 16 vCPUs (AMD EPYC).", "pydefect, finite-size charge corrections, 9 runs: 2 to 4 s each on 4 vCPUs, summing to 22 s.", "Its runs, timed or not, include those on the perfect crystal, and any on an element, but not those behind its hull of competing phases."]}}